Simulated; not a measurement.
{"formula": "Ti2Co5SiB2", "space_group": "P4/mbm", "property": "electric field gradients and quadrupole couplings", "method": {"name": "r²SCAN", "program": "dft", "known_error": "In our tests on 74 crystals, none a known magnet or with a U, 83 quadrupole couplings lay typically 10% from the measured ones, but small ones can be far off, and in four salts with nearly degenerate d orbitals Fe's Mössbauer splittings were mostly 1.6 to 3 times too large."}, "notes": ["The gradients are for atoms at rest. Vzz is the tensor's principal value of largest size. A coupling is the size of eQVzz/h, for the isotope's tabulated quadrupole moment Q (Stone, IAEA, INDC(NDS)-0833, 2021). A site's number counts its element's sites in the structure's order.", "At Ti, Co1, Co2 and Si, a coarser mesh of k-points may change the gradient by up to a quarter, or by 0.04 × 10²¹ V/m² where it is small.", "The gradients are those of the magnetic state, whose order, uneven filling of the orbitals or slight distortion can give a site a gradient or an asymmetry that the structure's symmetry forbids. Where it makes a site's atoms differ, the largest is given. An NQR line leaves out the hyperfine field of that order, which would split it.", "The remaining notes are on the crystal's structure and ground state.", "r²SCAN puts the magnetic metals Cr, Fe and Co too low in energy beside many of their compounds, so one that has been made can seem unstable, most of all where that element is among its competing phases.", "r²SCAN can give a metal moments that are too large, or that the real one lacks, and can choose the wrong order."], "caution": "Some of these results are doubtful; see the notes after them.", "values": {"sites": {"Ti": {"Vzz_1e21_V_per_m2": 3.36, "asymmetry": 0.1, "isotope": "49Ti", "quadrupole_coupling_size_MHz": 20.1, "highest_NQR_line_MHz": 4.3}, "Co1": {"Vzz_1e21_V_per_m2": 4.12, "asymmetry": 0.45, "isotope": "59Co", "quadrupole_coupling_size_MHz": 41.9, "highest_NQR_line_MHz": 8.79}, "Co2": {"Vzz_1e21_V_per_m2": 3.38, "asymmetry": 0.53, "isotope": "59Co", "quadrupole_coupling_size_MHz": 34.4, "highest_NQR_line_MHz": 7.15}, "Si": {"Vzz_1e21_V_per_m2": 2.18, "asymmetry": 0.0}, "B": {"Vzz_1e21_V_per_m2": 0.05, "asymmetry": 0.83, "Vzz_axis": "at right angles to c", "isotope": "11B", "quadrupole_coupling_size_MHz": 0.05, "highest_NQR_line_MHz": 0.027}}}, "structure": {"cell": {"a": 8.508, "c": 2.821}, "sites": [["Ti", "4g", 0.1763, 0.6763, 0], ["Co", "2c", 0, 0.5, 0.5], ["Co", "8j", 0.0672, 0.2141, 0.5], ["Si", "2a", 0, 0, 0], ["B", "4g", 0.3779, 0.8779, 0]], "relaxed_in": "r²SCAN", "starting_structure": "a calculated one from the Alexandria database"}, "ground_state": {"method": "r²SCAN", "program": "dft", "energy_above_hull_meV_per_atom": 55, "magnetic_order": "ferromagnetic"}, "notes_on_the_results": {"notes": ["By Löwdin's projections, B's p orbital along the axis of Vzz holds 0.98 electrons, and the two across it 0.96 each on average. These counts move charge from anions to cations, so they compare only between sites with like neighbours, and to about 0.03 electron. In our tests an imbalance of under 0.2 electron followed the gradient poorly.", "Where the asymmetry is near 1, Vzz's sign and axis say little."]}, "run_times": {"this_property": ["r²SCAN single point with electric field gradients, 2 runs (20 atoms, spin-polarised): 90 s (936 k-points) and 1.8 min (384 k-points) on 16 vCPUs.", "r²SCAN single point (20 atoms, 384 k-points, spin-polarised): 75 s on 16 vCPUs (Intel Xeon).", "Together these used 73 vCPU-minutes."]}}